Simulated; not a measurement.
{"formula": "Ca2Pt4Ge3P", "space_group": "P-4m2", "property": "optical response and colour of a metal", "method": {"name": "r²SCAN", "program": "dft", "known_error": "In our tests on 21 metals, its reflectance near 633 nm missed the measured one by 4 percentage points in the median, but by 19 to 28 in copper, TiN and AuAl₂, and in an earlier test by 38 in VN."}, "notes": ["The spectrum is that of independent particles, without local fields or spin–orbit coupling. The free electrons' damping isn't calculated, but taken as 0.1 eV. The transitions between bands are smeared by 0.1 eV, and their lifetimes, which would smooth peaks and dips, are left out.", "A reflectance is a flat surface's at normal incidence, and the colour is that of its mirror reflection in daylight. They and ε are means over polarisations. The film is free-standing and has that mean ε, and the sunlight is AM1.5G. The sphere is far smaller than the wavelength, and a value for a range is a mean over photon energy.", "The lowest plasmon is taken as the first energy at which ε₁ rises through zero with an ε₂ under 2, or under 5 if that zero is sharp. The strongest peak of energy loss can lie far higher. Over 8 eV ε₁ often grazes zero, so the plasmon can be many eV wide, and another zero could have counted. Its energy hasn't been tested against measurement."], "values": {"unscreened_plasma_energy_of_free_electrons_eV": 4.62, "least_unscreened_plasma_energy_over_polarisations_eV": 2.06, "polarisation_of_plasmon_and_onset": "across c", "lowest_plasmon_eV": 16.37, "interband_onset_eV": null, "reflectance_percent": {"450 nm": 44, "550 nm": 55, "633 nm": 62, "650 nm": 63}, "permittivity_at_633_nm": {"ε1": -7.7, "ε2": 13}, "interband_ε2": {"0.5 eV": 66, "0.75 eV": 44, "1 eV": 30, "1.25 eV": 27, "1.5 eV": 23, "2 eV": 13, "3 eV": 6.7, "5 eV": 6.6}, "plasmonic_quality_−ε1/ε2_at_633_nm": 0.58, "colour_CIELAB": {"L*": 79, "a*": 1, "b*": 12, "C*": 12}, "sunlight_absorbed_by_an_opaque_piece_percent": 38, "daylight_through_a_10_nm_film_percent": 37, "width_of_hyperbolic_range_eV": 0.0, "absorption_of_a_small_sphere_in_water_um2_per_um3": {"400 to 700 nm": 28, "700 to 1350 nm": 4.8}, "mean_interband_ε2_from_800_to_2500_nm": 35}, "structure": {"cell": {"a": 4.369, "c": 9.733}, "sites": [["Ca", "2g", 0, 0.5, 0.2583], ["Pt", "1a", 0, 0, 0], ["Pt", "1b", 0.5, 0.5, 0], ["Pt", "2g", 0, 0.5, 0.6162], ["Ge", "1c", 0.5, 0.5, 0.5], ["Ge", "2g", 0, 0.5, 0.8712], ["P", "1d", 0, 0, 0.5]], "relaxed_in": "r²SCAN", "starting_structure": "a calculated one from the Alexandria database"}, "ground_state": {"method": "r²SCAN", "program": "dft", "energy_above_hull_meV_per_atom": 70, "magnetic_order": "none"}, "notes_on_the_results": {"notes": ["The free electrons' plasma energy is 4.62 eV (5.5 across c and 2.1 along c). The plasmon is given for light polarised across c, where the crystal conducts best. That polarisation's ε₁ first rises through zero at 3.05 eV, but with an ε₂ of 7.2 that is too damped to count as a plasmon. The lowest zero that is sharp, or has little loss, is the plasmon at 16.37 eV.", "For light polarised across c, the ε₂ of the transitions between bands is already over 1 at 0.3 eV, the lowest energy that is looked at, so no onset is given. A clear window, in which it stays under 1 just above the plasmon, is looked for only where the plasmon lies under 5 eV.", "At 633 nm, depending on the polarisation, it reflects 60% across c and 64% along c, a contrast of 4 points.", "Between 0.5 and 5 eV, a small sphere of it in water absorbs with its most prominent peak at 2.91 eV, where its cross-section for each volume is 40 μm² per μm³ and ε is −1.3 + 6.0i for the polarisation that absorbs most. By 5 eV that cross-section has risen further, to 49. The sphere's plasmon needs ε₁ near −3.5 and a small ε₂.", "From 0.3 eV, the lowest energy that is looked at, to 1.34 eV, ε₁ is negative for one polarisation and positive for another, and that is the widest of several such stretches. But to count as hyperbolic it has to be larger in size than ε₂ in both, and no such range is 0.05 eV wide. Within that stretch it comes nearest at 0.30 eV, where ε is −243 + 199i across c and 40 + 70i along c."]}, "run_times": {"this_property": ["r²SCAN single point with independent-particle optics (10 atoms, 294 k-points, 147-point k-mesh for the optics, 158 bands, k·p interpolation between the k-points): 87 s on 4 vCPUs (AMD EPYC)."]}}